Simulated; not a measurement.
{"series": "Ions by the loss of NHMe2 from Ti(NHMe2)X4, in the gas", "what_changes": "the ligand X", "about": "These values are gathered from the members' own records, and the series may have further members that aren't given here. A pair of members is compared in the methods that have both. The methods disagree on it if two put it in opposite orders, each by more than any stated margin, and it's otherwise too close to tell if one is within that margin. Signs are counted likewise. A percentage is null where the mean size is within the margin. Agreement between methods doesn't show that they're right.", "quantities": [{"quantity": "the threshold at 0 K of dissociative ionisation, in eV", "methods_and_checks": ["A threshold is the least energy that an electron has to bring for the parts at rest, with no barrier or resonance calculated, and a negative one means that the step gives out energy. Single points in PySCF, in a triple-zeta basis with diffuse functions (quadruple zeta for CCSD(T)), on ωB97X-D3(BJ) structures, with a shared spin–orbit shift and, unless the value is vertical, zero-point energy. A member may never have been made. Each ion has the lowest form that any start reached. Other isomers weren't searched for, and may lie lower. The check that follows covers only the members that are marked as within it. On 16 measured thresholds of dissociative ionisation (of halomethanes, three hydrides and three carbonyls), ωB97M-V is off by a mean of 0.25 eV (2.1%), which passes the limit of 3% that was set beforehand, as do its trends."], "members": [{"member": "e⁻ + TiF4(NHMe2) → TiF4⁺ + HNMe2 + 2 e⁻ (X = F)", "ωB97M-V": 15.33, "PBE0-D3(BJ)": 15.22, "r²SCAN-D4": 15.28, "B2GP-PLYP-D3(BJ)": 15.41}, {"member": "e⁻ + Ti(OMe)4(NHMe2) → Ti(OMe)4⁺ + HNMe2 + 2 e⁻ (X = OMe, methoxo)", "ωB97M-V": 9.47, "PBE0-D3(BJ)": 9.23, "r²SCAN-D4": 9.16, "B2GP-PLYP-D3(BJ)": 9.46}], "agreement": {"margin": 0.05, "all methods": {"on_each_member's_sign": {"agree": 2, "disagree": 0}, "on_each_pair's_order": {"agree": 1, "disagree": 0}}, "PBE0-D3(BJ) against ωB97M-V": {"on_each_member's_sign": {"agree": 2, "disagree": 0}, "on_each_pair's_order": {"agree": 1, "disagree": 0}, "mean_difference": -0.175, "mean_absolute_difference_as_percent_of_the_mean_size": 1.4, "mean_absolute_difference_in_changes_between_members_as_percent_of_their_mean_size": 2.2}, "r²SCAN-D4 against ωB97M-V": {"on_each_member's_sign": {"agree": 2, "disagree": 0}, "on_each_pair's_order": {"agree": 1, "disagree": 0}, "mean_difference": -0.18, "mean_absolute_difference_as_percent_of_the_mean_size": 1.5, "mean_absolute_difference_in_changes_between_members_as_percent_of_their_mean_size": 4.4}, "B2GP-PLYP-D3(BJ) against ωB97M-V": {"on_each_member's_sign": {"agree": 2, "disagree": 0}, "on_each_pair's_order": {"agree": 1, "disagree": 0}, "mean_difference": 0.035, "mean_absolute_difference_as_percent_of_the_mean_size": 0.4, "mean_absolute_difference_in_changes_between_members_as_percent_of_their_mean_size": 1.5}}}, {"quantity": "the threshold at 0 K of dissociative attachment, with the electron on what remains, in eV", "methods_and_checks": ["A threshold is the least energy that an electron has to bring for the parts at rest, with no barrier or resonance calculated, and a negative one means that the step gives out energy. Single points in PySCF, in a triple-zeta basis with diffuse functions (quadruple zeta for CCSD(T)), on ωB97X-D3(BJ) structures, with a shared spin–orbit shift and, unless the value is vertical, zero-point energy. A member may never have been made. Each ion has the lowest form that any start reached. Other isomers weren't searched for, and may lie lower. Thresholds of attachment aren't checked against measurements."], "members": [{"member": "e⁻ + TiF4(NHMe2) → TiF4⁻ + HNMe2 (X = F)", "ωB97M-V": -0.81, "PBE0-D3(BJ)": -0.65, "r²SCAN-D4": -0.18, "B2GP-PLYP-D3(BJ)": -0.62}, {"member": "e⁻ + Ti(OMe)4(NHMe2) → Ti(OMe)4⁻ + HNMe2 (X = OMe, methoxo)", "ωB97M-V": 0.12, "PBE0-D3(BJ)": 0.23, "r²SCAN-D4": 0.56, "B2GP-PLYP-D3(BJ)": 0.48}], "agreement": {"margin": 0.05, "all methods": {"on_each_member's_sign": {"agree": 2, "disagree": 0}, "on_each_pair's_order": {"agree": 1, "disagree": 0}}, "PBE0-D3(BJ) against ωB97M-V": {"on_each_member's_sign": {"agree": 2, "disagree": 0}, "on_each_pair's_order": {"agree": 1, "disagree": 0}, "mean_difference": 0.135, "mean_absolute_difference_as_percent_of_the_mean_size": 29.0, "mean_absolute_difference_in_changes_between_members_as_percent_of_their_mean_size": 5.4}, "r²SCAN-D4 against ωB97M-V": {"on_each_member's_sign": {"agree": 2, "disagree": 0}, "on_each_pair's_order": {"agree": 1, "disagree": 0}, "mean_difference": 0.535, "mean_absolute_difference_as_percent_of_the_mean_size": 115.1, "mean_absolute_difference_in_changes_between_members_as_percent_of_their_mean_size": 20.4}, "B2GP-PLYP-D3(BJ) against ωB97M-V": {"on_each_member's_sign": {"agree": 2, "disagree": 0}, "on_each_pair's_order": {"agree": 1, "disagree": 0}, "mean_difference": 0.275, "mean_absolute_difference_as_percent_of_the_mean_size": 59.1, "mean_absolute_difference_in_changes_between_members_as_percent_of_their_mean_size": 18.3}}}]}